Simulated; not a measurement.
{"step": "Zn(C2H5)2F* → Zn(C2H5)F* + C2H5*", "face": "Mo(110)", "about": "Part of a network of reactions for the thermal atomic layer deposition of Mo on itself. The slab was cut from the crystal at rev-vdW-DF2's lattice (a = 3.149 Å), and is 6.7 Å thick, with its lowest 50% of atoms held. In rev-vdW-DF2's tests of this slab with Cl, CO and an adatom, a finer k-mesh than the energies' moved an energy of adsorption by up to 0.03 eV (1.5%), a wider cell (where the site was the same) by 0.02 eV (0.8%), and more held layers by 0.02 eV (0.9%), where the percentages are of those energies' mean size. ", "method": "Plane-wave PAW DFT in our DFT code. rev-vdW-DF2 made the structures and vibrations, from starts that learned potentials proposed, and r²SCAN+rVV10, optB88-vdW and RPBE are single points on those structures. optB88-vdW is close kin to rev-vdW-DF2, so their agreement shows little, and RPBE has no dispersion, so it binds large fragments too weakly. A star marks what is adsorbed. Each fragment is alone in its cell on a clean face, where a film that grows is crowded and rough. Energies are electronic, with no zero-point energy unless they say so. The slab is Mo64, with its lowest 32 atoms held, in a cell of 1.12 nm² by 25 Å, with a dipole correction. Its k-mesh is 2×2 shifted for structures and 3×3 for energies, which are extrapolated from a Gaussian smearing of 0.2 eV. Each energy had a search for lower electronic states. rev-vdW-DF2's also tested for a magnet, and the other methods have spin only where it found one. Wavenumbers are with the slab held still, so by the reduced mass the stretch of a bond to one of its atoms is too low, by up to about half where that atom is much the lighter. Reactants and products are each at their lowest found, and apart, from runs that aren't among those timed here. Atoms count as bonded within 1.22 times the sum of their covalent radii plus 0.1 Å, and hollows of different stacking aren't told apart.", "search": "The learned potential PET-MAD began 18 scans and 40 guesses with the bonds half made, and refined the lowest, which it also tried at 24 other places. Another learned potential climbed from 32 copies of the lowest tops. DFT tried 3 of the lowest paths, and a lower one may exist. Moves between sites and conformers are taken to be faster than the step. One calculator jumped between all these structures, which is the likely cause of any warning on its trajectory's energy.", "known_errors": ["Against 15 barriers of small molecules on Ru, Rh, Ir and NiAl, derived from measurements (three are those of functionals that match molecular beams, one of them RPBE), the mean absolute error was 0.41 eV (46% of the mean size) in rev-vdW-DF2, 0.50 (55%) in r²SCAN+rVV10, 0.35 (39%) in optB88-vdW and 0.16 (18%) in RPBE. On average rev-vdW-DF2 put the 7 from the gas 0.56 eV (77%) too low, the 5 splittings on the surface 0.29 eV (31%) too low and the 3 recombinations 0.28 eV (22%) too high. In rev-vdW-DF2, 29 differences between them of over 0.2 eV (0.87 on average) were 58% off, and 86% had the right sign. So rev-vdW-DF2 missed our pass mark (0.2 eV and 25%, with differences under 50% off and 85% right in sign). RPBE met it. Trends between faces are barely tested. No measured case had a halogen, a precursor or a large ligand, or was on Mo or a silicide.", "In all 26 whole reactions that were checked against tabulated enthalpies (of metal halides, carbonyls and RuO₄), all four methods put the way from the gaseous precursor to the film too far uphill, by a mean 1.6 to 1.9 eV a molecule (47% to 57% of the mean size). Their spread doesn't show this error, and how it's shared among the steps is unknown.", "A random 162 steps were searched again on PET-MAD alone, about three times as hard and from another seed. In rev-vdW-DF2 its top was over 0.1 eV lower (about 14% of a typical barrier) in 24, and that much higher in 11. Only 10 of the lower ones were converged saddles that lead to the products, and those were at most 0.5 eV lower.", "As a test of the program alone, VASP made r²SCAN+rVV10 single points on the same structures for 1099 steps of smaller fragments without spin. Its barriers differed from our DFT code's by a mean 0.004 eV (0.6% of their mean size), and by at most 0.03."], "outcome": "On the lowest proposed path DFT couldn't converge this step's saddle, so the barrier is only an estimate, which may be too high or too low. The top is no stationary point: DFT relaxed it with its reacting coordinates held where PET-MAD's path was highest, and with springs on any other bond within the adsorbate that was about to part. ", "reaction_energy_eV": {"rev-vdW-DF2": -0.64, "r²SCAN+rVV10": -0.67, "optB88-vdW": -0.52, "RPBE": -0.33, "range": "0.34 eV, 63% of their mean size (0.15 eV without RPBE)", "signs": "agree"}, "in_rev-vdW-DF2": {"apart": {"Zn(C2H5)2F*": "Zn to 3 Mo; C to 1 Mo (×2); F to 1 Mo", "Zn(C2H5)F*": "Zn to 4 Mo; C to 1 Mo; H to 1 Mo; F to 1 Mo", "C2H5*": "C to 3 Mo; H to 1 Mo (×3); C to 1 Mo"}, "at_the_top": {"bonds_to_the_slab_Å": {"Zn1–Mo(s)": [2.62, 2.67, 2.86], "C2–Mo(s)": [2.44], "F16–Mo(s)": [2.03]}, "own_bonds_Å": {"Zn1–C2": 2.14, "C2–C5": 1.53, "Zn1–C9": 2.0, "C9–C12": 1.53, "Zn1–F16": 2.19}, "bader_charge_e": -0.91, "bader_charges_e": {"Zn1": 0.59, "C2": -0.37, "C5": 0.01, "C9": -0.32, "C12": 0.04, "F16": -0.71}, "work_function_eV": {"clean": 4.84, "with_it": 4.28}, "d_band_centre_of_the_bonded_atoms_when_clean_eV": -0.21, "largest_move_of_a_slab_atom_Å": 0.1, "wavenumbers_cm-1": "49i 42 64 71 90 106 133 136 147 149 170 198 214 236 266 353 407 446 469 527 854 877 937 946 984 992 1149 1154 1176 1200 1327 1346 1348 1356 1418 1418 1420 1429 2632 2683 2727 2814 2898 2929 2939 2954 2985 2992"}}, "run_times": ["a search for a fragment's poses with the learned potential PET-MAD (80 atoms): 1,220 s on 16 vCPUs (Intel Xeon).", "a search for a step's saddles with the learned potential PET-MAD (80 atoms): 1,670 s on 16 vCPUs (AMD EPYC).", "rev-vdW-DF2 search for a saddle and its ends in our DFT code, with the learned potential PET-MAD choosing the steps (80 atoms): 2,052 s on 16 vCPUs (Intel Xeon).", "rev-vdW-DF2 relaxation of a slab in our DFT code (64 atoms): 29 s on 16 vCPUs (AMD EPYC).", "rev-vdW-DF2 single point on a slab in our DFT code, with a search for lower electronic states, 3 runs (64 to 80 atoms): 20 to 844 s each on 16 vCPUs (AMD EPYC, Intel Xeon).", "r²SCAN+rVV10 single point on a slab in our DFT code, with a search for lower electronic states, 2 runs (64 to 80 atoms): 166 to 222 s each on 16 vCPUs (AMD EPYC).", "optB88-vdW single point on a slab in our DFT code, with a search for lower electronic states, 2 runs (64 to 80 atoms): 41 to 83 s each on 16 vCPUs (AMD EPYC, Intel Xeon).", "RPBE single point on a slab in our DFT code, with a search for lower electronic states, 2 runs (64 to 80 atoms): 45 to 62 s each on 16 vCPUs (AMD EPYC).", "searches for saddles and their ends with a learned potential, and not DFT (80 atoms): 35 s on one shared H100.", "rev-vdW-DF2 force constants of an adsorbate by finite differences in our DFT code, 3 runs (80 atoms): 611 to 1,042 s each on 16 vCPUs (AMD EPYC, Intel Xeon)."]}